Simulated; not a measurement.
{"formula": "RbZnF3", "space_group": "Pm-3m", "property": "orbital make-up of the electronic states", "method": {"name": "r²SCAN, with Löwdin's projections of the states", "program": "our DFT code", "known_error": "In our tests on 61 crystals, our DFT code and VASP agreed within 0.05 eV on a centre and 1 point on a share nine times in ten, but another choice of orbitals often changes a share by 10 to 60% of itself, and typically moves a centre by 0.1 eV, or by 0.3 for an early metal's d and 0.7 for a metal's p."}, "notes": ["Our DFT code projects the states on free atoms' orbitals, made orthogonal by Löwdin's method, and our own script averages over energy, so counts and shares are approximate.", "A shell's centre is the mean energy of the middle 80% of its filled states, over all its element's atoms, and its marks are the means around their 10% and 90% points. Its count includes its share of the bonds, so a formally empty shell has one too.", "What a shell has below the lowest energy that is counted, as in the 2s bands of N, O and F, is left out, so its count can be short.", "In our tests against measurement (in arXiv:1505.05245 and arXiv:2007.11150), r²SCAN put the d states of Zn and Cd 1.6 to 3.2 eV too high.", "Energies are from the valence-band top, and states are counted down to −12 eV, or −17 for Rb 4p and Zn 3d. A shell may have gaps between its marks, so its centre is a mean and needn't be a level. Weight in a distant band can pull a mark far out, and the centre too.", "The shares of the highest filled and the lowest empty state are means over any states that are degenerate with them. Those within 0.3 eV can differ, since a flatter band nearby can outweigh that state.", "These states are calculated without spin–orbit coupling, which would split Rb 4p.", "The remaining notes are on the crystal's structure and ground state.", "The gap of a halide in r²SCAN is typically 25 to 35% too narrow, by our tests."], "caution": "Some of these results are doubtful; see the notes after them.", "values": {"filled_shells": {"Rb 4p": {"electrons_per_atom": 6.0, "centre_eV": -7.56, "lower_mark_eV": -7.8, "upper_mark_eV": -6.8}, "Zn 3d": {"electrons_per_atom": 10.0, "centre_eV": -3.3, "lower_mark_eV": -4.7, "upper_mark_eV": -1.3}, "F 2p": {"electrons_per_atom": 5.8, "centre_eV": -2.38, "lower_mark_eV": -4.7, "upper_mark_eV": -1.2}}, "shares_within_0.3_eV_of_the_valence_band_top_percent": {"F 2p": 61, "Zn 3d": 39, "the rest": 1}, "shares_within_0.3_eV_of_the_conduction_band_bottom_percent": {"F 2p": 2, "the rest": 98}, "shares_of_the_highest_filled_state_percent": {"F 2p": 61, "Zn 3d": 38, "the rest": 1}, "shares_of_the_lowest_empty_state_percent": {"the rest": 100}}, "structure": {"cell": {"a": 4.107}, "sites": [["Rb", "1a", 0, 0, 0], ["Zn", "1b", 0.5, 0.5, 0.5], ["F", "3c", 0, 0.5, 0.5]], "relaxed_in": "r²SCAN", "starting_structure": "a calculated one from the Open Quantum Materials Database"}, "ground_state": {"method": "r²SCAN", "program": "our DFT code", "energy_above_hull_meV_per_atom": 0, "magnetic_order": "none"}, "notes_on_the_results": {"notes": ["The highest energy at which Rb 4p holds most of the states is −7.25 eV, and the next band begins 1.40 eV above that.", "The rest of the states lies in shells that aren't named, such as most elements' outer s, or in no orbital, as between the atoms. At the conduction-band bottom it is so large that the named shells are a poor description. Most metals' empty p shells aren't projected on, so their neighbours' counts and shares take in part of that weight."]}, "run_times": {"this_property": ["Our DFT code, r²SCAN single point with density of states (5 atoms, 6×6×6 k-mesh, 14×14×14 k-mesh for the density of states): 9 s on 4 vCPUs (Intel Xeon)."]}}